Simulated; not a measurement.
{"film": "amorphous InGaZnO₄ of low density (4.75 g/cm³)", "defect": "one added H", "method": "Plane-wave PAW DFT in VASP 6.6.1, with the potentials In_d, Ga_d_GW, Zn, O and H, at 450 eV, in a periodic amorphous cell of about 72 metal atoms, made self-consistent at the one k-point (¼, ¼, ¼). Each run begins with a rough one in PBEsol, which in a charged cell gives a BRMIX warning, as it starts from neutral atoms. Every run is a single point at a structure that r²SCAN relaxed in our DFT code, in a cell that a learned potential had quenched. A defect's structure is a minimum from a search about one site. It needn't be the lowest there, nor its charge the stable one. The cell has one defect for about 100 O, and a uniform background cancels any charge. Its O are matched to the perfect film's by the least movement, which also names any vacant site, and a distance from the defect is from the nearest of that site and its H. The O K edge is the absorption of X-rays by one O's 1s electron, in the dipole approximation, as the mean of three polarisations. The cell is made self-consistent, without spin, with a whole 1s electron or half of one taken from that O and from the cell, in the meta-GGA r²SCAN or LAK. With that density held, the empty levels are found at four special k-points. A line's energy is its level, plus the cost in total energy of the whole hole in the same functional, plus one constant for each method, which puts crystalline ZnO's highest peak at 537.6 eV, the median of seven published spectra, which span 1.1 eV. Lines are Gaussians, 1 eV wide at half height, and there are no vibrations or excitations of a second electron. Everything is for 528 to 548 eV. The edge is where the cross-section first reaches 0.25 Mb, the mean energy is weighted by it, and a peak is a maximum that stands out by 3% of the highest. An initial-state shift is the depth of r²SCAN's 1s level with no hole, less the mean in the perfect cell. For that, the levels of the half of the atoms that lie furthest from the defect are aligned with the perfect cell's. The O is the hydroxyl's, or at a vacancy the one within 4 Å whose level the vacancy changes most, up or down. It's compared with the O at the same site of the perfect film. A film's spectrum would be the mean over all its O. The initial-state shifts aren't corrected for the charged defect's periodic images or background. In, Ga and Zn count as bonded to O within 2.65, 2.35 and 2.5 Å, and to H within 2.45, 2.2 and 2.25, and H to O within 1.3.", "film's_making": "The film is modelled by 8 cubic, periodic and stoichiometric cells of 168 atoms, with no surface and no hydrogen of their own. A learned potential cooled each from a melt, at 10 K/ps from 1,900 to 700 K, in a swollen box that it then released, which left it less dense, with wider voids. r²SCAN relaxed the cells to zero pressure, though a cube keeps a shear stress of about 1 GPa, and aged them: it put a vacancy (neutral, and +2) or a proton at each O, or a hydride beside each metal atom, relaxed, undid that and relaxed again, and kept any form that was over 0.04 eV lower with no O–O or metal–metal bond. A wider search can still find lower ones. A sputtered or ALD film isn't made so, and its structure may differ.", "known_errors": "At three sites in r²SCAN with a whole hole, a 3×3×3 mesh in place of the four k-points changed the cross-section by 1% on average, and moved the edge and peaks by at most 0.1 eV, though a faint peak can come or go. No larger cell was tried, and no second code has repeated a spectrum.", "lab_check": "Six measured peaks of crystalline β-Ga₂O₃, In₂O₃ and Mg(OH)₂ were compared with our nearest ones. On the scale that we had fixed beforehand, from the highest peaks of ZnO and MgO, r²SCAN's with a whole hole were 1.0 eV off on average, or 30% of the peaks' spacing, which misses our bar of 15%. That matched different peaks of MgO, so after seeing the spectra we set the scale here on ZnO alone. On it the miss is 0.5 eV (15%) with a whole hole in either functional, which is no fresh test. Half a hole does as well on the oxides, but gives no separate first peak in the hydroxide. The heights weren't checked, and we found no measured spectrum of a film like these or of a defect.", "series": "O K edges: added H atoms in amorphous InGaZnO₄ of low density (4.75 g/cm³)", "cell": {"name": "cell 6, site 102", "atoms_with_no_defect": "In24 Ga24 Zn24 O96", "side_Å": 13.84, "film's_density_g/cm³": 4.75}, "charge": "+1", "hydrogen_is": "a hydroxyl", "atoms_within_4_Å_of_the_defect_or_described_below,_by_their_numbers_in_this_cell,_xyz_in_Å": "H 168: 0.00 0.00 0.00; O 142: 0.73 0.39 -0.50; In 1: 2.05 1.45 0.79; In 15: 0.15 1.78 -2.02; O 78: -1.79 2.03 -1.02; Zn 48: -2.53 0.00 -1.62; O 90: 1.07 1.23 2.63; O 163: -3.33 -0.59 -0.12; Zn 67: -0.67 2.05 2.85; O 114: -1.58 0.53 -3.16; O 102: 1.80 2.95 -1.06; Zn 51: -2.15 3.04 0.55; O 165: -2.47 1.88 2.14; Zn 68: -3.50 0.36 1.68; O 108: -0.50 3.65 1.43", "O": "atom 142", "is": "a hydroxyl's O", "neighbours_(and_how_many_O_each_metal_has)": "In at 2.13 Å (5 O), In at 2.14 Å (6 O); H at 0.965 Å", "from_the_defect_Å": 0.96, "in_the_perfect_film": "Zn at 1.90 Å (3 O), In at 2.10 Å (5 O), In at 2.10 Å (6 O)", "moved_from_there_Å": 0.42, "initial-state_shift_in_r²SCAN_eV": 1.13, "of_which_the_change_from_the_perfect_film_eV": 1.16, "absorption_in_the_perfect_film": {"cross-section_in_Mb_at_every_0.5_eV_from_528_eV": {"r²SCAN, whole hole": "0.00 0.00 0.00 0.00 0.01 0.05 0.13 0.25 0.55 1.11 1.42 1.22 0.93 0.72 0.54 0.42 0.45 0.50 0.46 0.36 0.36 0.46 0.53 0.57 0.53 0.49 0.50 0.49 0.46 0.44 0.46 0.50 0.49 0.45 0.41 0.41 0.42 0.40 0.37 0.34 0.32", "r²SCAN, half a hole": "0.00 0.00 0.00 0.00 0.03 0.08 0.16 0.25 0.43 0.81 1.23 1.43 1.33 1.09 0.75 0.60 0.65 0.66 0.50 0.42 0.50 0.57 0.64 0.64 0.58 0.58 0.60 0.59 0.54 0.52 0.55 0.57 0.55 0.50 0.49 0.50 0.49 0.45 0.41 0.37 0.35", "LAK, whole hole": "0.00 0.00 0.00 0.00 0.01 0.06 0.14 0.31 0.72 1.25 1.34 1.10 0.87 0.70 0.53 0.43 0.43 0.44 0.39 0.33 0.37 0.46 0.52 0.53 0.48 0.47 0.47 0.46 0.45 0.42 0.45 0.50 0.49 0.45 0.41 0.42 0.40 0.37 0.34 0.32 0.31"}, "peaks_in_eV_(and_Mb)": {"r²SCAN, whole hole": "533.0 (1.42), 536.5 (0.50), 539.5 (0.57), 543.7 (0.50)", "r²SCAN, half a hole": "533.5 (1.43), 536.3 (0.67), 539.2 (0.65), 543.5 (0.57)", "LAK, whole hole": "532.8 (1.37), 539.3 (0.54), 543.7 (0.50)"}, "edge_eV": {"r²SCAN, whole hole": 531.51, "r²SCAN, half a hole": 531.52, "LAK, whole hole": 531.38}, "mean_energy_eV": {"r²SCAN, whole hole": 538.36, "r²SCAN, half a hole": 538.49, "LAK, whole hole": 538.24}}, "absorption_with_the_defect": {"cross-section_in_Mb_at_every_0.5_eV_from_528_eV": {"r²SCAN, whole hole": "0.00 0.00 0.00 0.00 0.00 0.00 0.00 0.00 0.03 0.12 0.22 0.41 0.93 1.63 1.69 1.24 0.97 0.69 0.47 0.44 0.56 0.61 0.57 0.55 0.57 0.58 0.57 0.69 0.77 0.66 0.55 0.45 0.42 0.43 0.43 0.44 0.41 0.35 0.33 0.35 0.38", "r²SCAN, half a hole": "0.00 0.00 0.00 0.00 0.00 0.00 0.00 0.00 0.02 0.07 0.15 0.26 0.47 0.80 1.02 1.10 1.20 1.15 0.80 0.64 0.69 0.73 0.67 0.64 0.67 0.63 0.69 0.87 0.95 0.89 0.74 0.62 0.57 0.53 0.55 0.57 0.48 0.42 0.41 0.43 0.44", "LAK, whole hole": "0.00 0.00 0.00 0.00 0.00 0.00 0.00 0.00 0.04 0.16 0.25 0.48 1.07 1.69 1.57 1.13 0.88 0.63 0.48 0.48 0.55 0.54 0.51 0.53 0.57 0.55 0.53 0.66 0.73 0.64 0.54 0.45 0.43 0.42 0.42 0.44 0.42 0.36 0.34 0.35 0.37"}, "peaks_in_eV_(and_Mb)": {"r²SCAN, whole hole": "534.8 (1.78), 538.4 (0.61), 541.9 (0.77)", "r²SCAN, half a hole": "536.2 (1.22), 538.4 (0.73), 542.0 (0.95), 545.3 (0.57)", "LAK, whole hole": "534.6 (1.75), 541.9 (0.73)"}, "edge_eV": {"r²SCAN, whole hole": 533.14, "r²SCAN, half a hole": 533.46, "LAK, whole hole": 532.97}, "mean_energy_eV": {"r²SCAN, whole hole": 539.08, "r²SCAN, half a hole": 539.9, "LAK, whole hole": 539.03}}, "change_from_the_perfect_film_eV": {"edge": {"r²SCAN, whole hole": 1.63, "r²SCAN, half a hole": 1.94, "LAK, whole hole": 1.59}, "mean energy": {"r²SCAN, whole hole": 0.72, "r²SCAN, half a hole": 1.41, "LAK, whole hole": 0.79}}, "run_times": ["r²SCAN ground state, with core levels and field gradients, in VASP, 2 runs (168 to 169 atoms): 785 to 1,453 s each on 16 vCPUs (AMD EPYC, Intel Xeon).", "r²SCAN single point with a core hole, and its absorption at that density, in VASP, 2 runs (168 to 169 atoms): 2,432 to 3,169 s each on 16 vCPUs (AMD EPYC, Intel Xeon).", "r²SCAN single point with half a core hole, and its absorption at that density, in VASP, 2 runs (168 to 169 atoms): 2,638 to 3,642 s each on 16 vCPUs (AMD EPYC, Intel Xeon).", "LAK single point with a core hole, and its absorption at that density, in VASP, 2 runs (168 to 169 atoms): 2,817 to 4,074 s each on 16 vCPUs (AMD EPYC, Intel Xeon).", "LAK ground state, with core levels and field gradients, in VASP, 2 runs (168 to 169 atoms): 722 to 980 s each on 16 vCPUs (AMD EPYC, Intel Xeon)."]}